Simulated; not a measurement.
{"formula": "V3Ni", "space_group": "Pm-3n", "property": "surface energy and work function", "of": {"face": "(1 0 0)", "terminations": ["V, with V2Ni at 1.16 Å beneath it as cut", "V2Ni, with V at 1.16 Å beneath it as cut"]}, "method": {"name": "r²SCAN on a slab", "program": "dft"}, "notes": ["The cut breaks 41.8 V–V (2.32 to 2.85 Å) and 27.9 V–Ni (2.59 Å) bonds per nm², for the two new faces together.", "The slab's two sides differ, so its energy and stress are their means, and any pair of numbers is in the order of the terminations.", "The slab is bare and stoichiometric. A learned potential (PET-OMat) chose its cut and starting positions, from which r²SCAN relaxed it, with its middle held."], "caution": "Some of these results are doubtful; see the notes after them.", "structure": {"cell": {"a": 4.641}, "sites": [["V", "6c", 0.25, 0, 0.5], ["Ni", "2a", 0, 0, 0]], "relaxed_in": "r²SCAN", "starting_structure": "a calculated one from the Materials Project", "slab": {"atoms": 24, "thickness_A": 13.9, "surface_cell": {"a": 4.64, "b": 4.64, "gamma": 90.1}}}, "values": {"mean_surface_energy_J_per_m2": null, "work_function_eV": null}, "ground_state": {"method": "r²SCAN", "program": "dft", "energy_above_hull_meV_per_atom": 0, "magnetic_order": "antiferromagnetic"}, "notes_on_the_results": {"notes": ["The slab, or the cell that it's set against, may not have kept the crystal's state of spins and orbitals. So its figures are unreliable, and none is given as a value.", "The remaining notes are on the crystal's structure and ground state.", "DFT often gives a metal weak moments that the real one lacks, so this one's may not be real."], "on_the_method": {"known_error": "None applies, since it gives no value."}}, "run_times": {"this_property": ["The learned potential PET-OMat, first guess at the structure, which DFT may not use (8 atoms): 8 s on 4 vCPUs (Intel Xeon).", "The learned potential PET-OMat, screening and relaxations of candidate slabs, 3 runs (at most 96 atoms): from 41 s (1 face) to 1.7 min (8 faces) on 16 vCPUs, summing to 3.5 min.", "r²SCAN relaxation in a fixed cell, with its SCF unconverged, 5 runs (spin-polarised, cell with vacuum): from 8.3 min (24 atoms, 64 k-points) to 92 min (48 atoms, 36 k-points) on 16 vCPUs, summing to 2.9 h.", "r²SCAN relaxation in a fixed cell, unfinished (48 atoms, 30 k-points, spin-polarised, cell with vacuum): 5.0 h on 32 vCPUs (AMD EPYC).", "r²SCAN relaxation in a fixed cell, 4 runs (spin-polarised, cell with vacuum): from 2.2 h (32 atoms, 48 k-points, 5 steps) to 3.3 h (24 atoms, 64 k-points, 13 steps) on 32 vCPUs, summing to 11 h.", "r²SCAN single point, 7 runs (spin-polarised): from 1.8 min (8 atoms, 2,016 k-points) to 34 min (48 atoms, 81 k-points, cell with vacuum) on 16 vCPUs (AMD EPYC), summing to 1.7 h.", "Together these used 574 vCPU-hours.", "These runs were for 5 cuts of its faces together."]}}